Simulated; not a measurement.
{"material": "amorphous P₀.₆Mg₀.₄O₁.₉ on 4H-SiC", "family": "amorphous insulators on GaN and silicon carbide", "design": {"channel": "4H-SiC", "host": "P", "guest": "Mg", "share": 0.4, "nitrogen": 0}, "what": "one periodic stack of amorphous P₀.₆Mg₀.₄O₁.₉ and 4H-SiC(0001), with two interfaces", "formula": "Mg15C120H24O82P22Si120", "method": "Quenched from the melt with the learned potential PET-MAD, and partly relaxed in r²SCAN with the channel's inner planes held. The barriers use this stack's line-up, HSE06 edges for the channel, and dielectric-dependent PBE0 edges for the vibrating glass. The channel is two mirrored halves, whose backs are capped with hydrogen and face each other across a gap.", "check_against_measurements": {"summary": "Barriers for holes were compared with 18 photoemission values from three groups, mostly of simple oxides on GaN. A change of insulator within one group's values was 0.63 eV off, against 1.03 eV for predicting no change, but among the metal oxides alone it was hardly better than predicting no change. Barriers for electrons failed the same check (1.6 eV off, no better than no change), and oxynitrides, the interface's own dipole and the other properties are unchecked.", "properties": {"barrier for holes": {"bar": "missed, with an error in a change of 0.63 eV, where 0.5 was allowed and predicting no change gives 1.03", "least_change_taken_as_resolved": "0.65 eV"}}, "failed": {"barrier for electrons": "an error in a change of 1.63 eV, against a bar of 0.50 and 1.60 for predicting no change"}}, "known_limit": "Against 12 measured cases on GaN and SiC, ten of this method's conduction edges were within about 0.8 eV, as often high as low. MgO's was about 3 eV too low, and that of an oxide of Al and Ti 1.5 eV too high. So a change in the barrier for electrons between insulators was no better than predicting none.", "caveats": ["By our own rule, a cell is partly crystallised if its cations' strongest Bragg peak is over half a perfect crystal's. Glassy ones have 0.15 to 0.4 of it, and some lie between.", "The hybrid's gaps of these glasses can miss those of real films by about 2 eV either way. Silica's is 9.9 eV against a measured 8.9 (Afanas'ev and Stesmans, 2000), and MgO's barriers on GaN are 2.3 eV for holes and 0.1 for electrons, against a measured 1.2 and 2.8 (Supardan and colleagues, 2019)."], "quench_ps": 13.8, "partly_crystallised": false, "strongest_bragg_peak_of_the_cations": 0.203, "barriers_ev": {"electrons": 5.155, "holes": 0.884}, "r2scan_gap_at_one_k_point_ev": 1.311, "largest_force_left_ev_angstrom": 0.093, "structure_from_learned_potential": {"lattice_angstrom": [[9.228, 5.328, 0.0], [-9.228, 5.328, 0.0], [0.0, 0.0, 45.887]], "sites_fractional": [["Si", 0.0055, 0.5027, 0.5968], ["Si", 0.1691, 0.8387, 0.5989], ["Si", 0.9967, 0.9985, 0.5955], ["Si", 0.1652, 0.3329, 0.595], ["Si", 0.3366, 0.6733, 0.5994], ["Si", 0.3292, 0.1676, 0.5967], ["Si", 0.4894, 0.4933, 0.5972], ["Si", 0.6698, 0.835, 0.5952], ["Si", 0.501, 0.0112, 0.5977], ["Si", 0.665, 0.3402, 0.5964], ["Si", 0.8352, 0.6635, 0.5969], ["Si", 0.8327, 0.1611, 0.5971], ["C", 0.1704, 0.6708, 0.5844], ["C", 0.3338, 0.0044, 0.5835], ["C", 0.1637, 0.1651, 0.5826], ["C", 0.3312, 0.5042, 0.5836], ["C", 0.502, 0.8395, 0.5853], ["C", 0.496, 0.3325, 0.5829], ["C", 0.6628, 0.6612, 0.5852], ["C", 0.8328, 0.9996, 0.5813], ["C", 0.6707, 0.173, 0.5846], ["C", 0.8361, 0.4999, 0.5832], ["C", 0.9982, 0.8322, 0.584], ["C", 0.9977, 0.3312, 0.5841], ["Si", 0.1678, 0.6677, 0.5428], ["Si", 0.3334, 0.0009, 0.5424], ["Si", 0.1662, 0.1659, 0.5417], ["Si", 0.3331, 0.5014, 0.5422], ["Si", 0.4996, 0.8345, 0.5428], ["Si", 0.499, 0.3329, 0.5419], ["Si", 0.6658, 0.6651, 0.5426], ["Si", 0.8334, 0.0002, 0.5412], ["Si", 0.6675, 0.1679, 0.5425], ["Si", 0.8342, 0.5, 0.542], ["Si", 0.9997, 0.8329, 0.5425], ["Si", 0.9992, 0.3327, 0.5422], ["C", 0.1667, 0.5, 0.5287], ["C", 0.3333, 0.8333, 0.5287], ["C", 0.1667, 1.0, 0.5287], ["C", 0.3333, 0.3333, 0.5287], ["C", 0.5, 0.6667, 0.5287], ["C", 0.5, 0.1667, 0.5287], ["C", 0.6667, 0.5, 0.5287], ["C", 0.8333, 0.8333, 0.5287], ["C", 0.6667, 1.0, 0.5287], ["C", 0.8333, 0.3333, 0.5287], ["C", 0.0, 0.6667, 0.5287], ["C", 0.0, 0.1667, 0.5287], ["Si", 0.1667, 0.5, 0.4875], ["Si", 0.3333, 0.8333, 0.4875], ["Si", 0.1667, 1.0, 0.4875], ["Si", 0.3333, 0.3333, 0.4875], ["Si", 0.5, 0.6667, 0.4875], ["Si", 0.5, 0.1667, 0.4875], ["Si", 0.6667, 0.5, 0.4875], ["Si", 0.8333, 0.8333, 0.4875], ["Si", 0.6667, 1.0, 0.4875], ["Si", 0.8333, 0.3333, 0.4875], ["Si", 0.0, 0.6667, 0.4875], ["Si", 0.0, 0.1667, 0.4875], ["C", 0.1667, 0.6667, 0.4737], ["C", 0.3333, 0.0, 0.4737], ["C", 0.1667, 0.1667, 0.4737], ["C", 0.3333, 0.5, 0.4737], ["C", 0.5, 0.8333, 0.4737], ["C", 0.5, 0.3333, 0.4737], ["C", 0.6667, 0.6667, 0.4737], ["C", 0.8333, 0.0, 0.4737], ["C", 0.6667, 0.1667, 0.4737], ["C", 0.8333, 0.5, 0.4737], ["C", 0.0, 0.8333, 0.4737], ["C", 0.0, 0.3333, 0.4737], ["Si", 0.1667, 0.6667, 0.4326], ["Si", 0.3333, 0.0, 0.4326], ["Si", 0.1667, 0.1667, 0.4326], ["Si", 0.3333, 0.5, 0.4326], ["Si", 0.5, 0.8333, 0.4326], ["Si", 0.5, 0.3333, 0.4326], ["Si", 0.6667, 0.6667, 0.4326], ["Si", 0.8333, 0.0, 0.4326], ["Si", 0.6667, 0.1667, 0.4326], ["Si", 0.8333, 0.5, 0.4326], ["Si", 0.0, 0.8333, 0.4326], ["Si", 0.0, 0.3333, 0.4326], ["C", 1.0, 0.5, 0.419], ["C", 0.1667, 0.8333, 0.419], ["C", 0.0, 0.0, 0.419], ["C", 0.1667, 0.3333, 0.419], ["C", 0.3333, 0.6667, 0.419], ["C", 0.3333, 0.1667, 0.419], ["C", 0.5, 0.5, 0.419], ["C", 0.6667, 0.8333, 0.419], ["C", 0.5, 1.0, 0.419], ["C", 0.6667, 0.3333, 0.419], ["C", 0.8333, 0.6667, 0.419], ["C", 0.8333, 0.1667, 0.419], ["Si", 1.0, 0.5, 0.3777], ["Si", 0.1667, 0.8333, 0.3777], ["Si", 0.0, 0.0, 0.3777], ["Si", 0.1667, 0.3333, 0.3777], ["Si", 0.3333, 0.6667, 0.3777], ["Si", 0.3333, 0.1667, 0.3777], ["Si", 0.5, 0.5, 0.3777], ["Si", 0.6667, 0.8333, 0.3777], ["Si", 0.5, 1.0, 0.3777], ["Si", 0.6667, 0.3333, 0.3777], ["Si", 0.8333, 0.6667, 0.3777], ["Si", 0.8333, 0.1667, 0.3777], ["C", 0.1667, 0.6667, 0.364], ["C", 0.3333, 0.0, 0.364], ["C", 0.1667, 0.1667, 0.364], ["C", 0.3333, 0.5, 0.364], ["C", 0.5, 0.8333, 0.364], ["C", 0.5, 0.3333, 0.364], ["C", 0.6667, 0.6667, 0.364], ["C", 0.8333, 0.0, 0.364], ["C", 0.6667, 0.1667, 0.364], ["C", 0.8333, 0.5, 0.364], ["C", 0.0, 0.8333, 0.364], ["C", 0.0, 0.3333, 0.364], ["H", 0.1667, 0.6667, 0.3407], ["H", 0.3333, 0.0, 0.3407], ["H", 0.1667, 0.1667, 0.3407], ["H", 0.3333, 0.5, 0.3407], ["H", 0.5, 0.8333, 0.3407], ["H", 0.5, 0.3333, 0.3407], ["H", 0.6667, 0.6667, 0.3407], ["H", 0.8333, 0.0, 0.3407], ["H", 0.6667, 0.1667, 0.3407], ["H", 0.8333, 0.5, 0.3407], ["H", 0.0, 0.8333, 0.3407], ["H", 0.0, 0.3333, 0.3407], ["Si", 0.9998, 0.5026, 0.0019], ["Si", 0.161, 0.8311, 0.0007], ["Si", 0.9966, 0.0041, 0.9971], ["Si", 0.1716, 0.3397, 0.0005], ["Si", 0.335, 0.6673, 0.0014], ["Si", 0.3344, 0.1692, 0.0009], ["Si", 0.4989, 0.5041, 0.0015], ["Si", 0.6703, 0.8416, 0.9971], ["Si", 0.4999, 0.0047, 0.0], ["Si", 0.6638, 0.3319, 0.0015], ["Si", 0.8357, 0.6702, 0.0008], ["Si", 0.835, 0.1696, 0.999], ["C", 0.1673, 0.6681, 0.0139], ["C", 0.3302, 0.9993, 0.013], ["C", 0.1678, 0.1699, 0.0122], ["C", 0.3344, 0.5029, 0.0156], ["C", 0.5, 0.8372, 0.0123], ["C", 0.5002, 0.3363, 0.014], ["C", 0.6681, 0.6705, 0.0122], ["C", 0.8338, 0.0044, 0.0136], ["C", 0.6667, 0.1679, 0.0139], ["C", 0.831, 0.4998, 0.0139], ["C", 0.9996, 0.8374, 0.0136], ["C", 0.0025, 0.3369, 0.013], ["Si", 0.167, 0.667, 0.0554], ["Si", 0.3324, 0.9994, 0.0549], ["Si", 0.1664, 0.1669, 0.0544], ["Si", 0.3333, 0.5003, 0.056], ["Si", 0.5007, 0.8346, 0.0544], ["Si", 0.5, 0.334, 0.0554], ["Si", 0.6674, 0.6681, 0.0545], ["Si", 0.8333, 0.0005, 0.0543], ["Si", 0.6668, 0.1662, 0.0551], ["Si", 0.8325, 0.4996, 0.0554], ["Si", 0.9997, 0.8347, 0.0548], ["Si", 0.0005, 0.3335, 0.0549], ["C", 0.1667, 0.5, 0.0685], ["C", 0.3333, 0.8333, 0.0685], ["C", 0.1667, 1.0, 0.0685], ["C", 0.3333, 0.3333, 0.0685], ["C", 0.5, 0.6667, 0.0685], ["C", 0.5, 0.1667, 0.0685], ["C", 0.6667, 0.5, 0.0685], ["C", 0.8333, 0.8333, 0.0685], ["C", 0.6667, 1.0, 0.0685], ["C", 0.8333, 0.3333, 0.0685], ["C", 0.0, 0.6667, 0.0685], ["C", 0.0, 0.1667, 0.0685], ["Si", 0.1667, 0.5, 0.1097], ["Si", 0.3333, 0.8333, 0.1097], ["Si", 0.1667, 1.0, 0.1097], ["Si", 0.3333, 0.3333, 0.1097], ["Si", 0.5, 0.6667, 0.1097], ["Si", 0.5, 0.1667, 0.1097], ["Si", 0.6667, 0.5, 0.1097], ["Si", 0.8333, 0.8333, 0.1097], ["Si", 0.6667, 1.0, 0.1097], ["Si", 0.8333, 0.3333, 0.1097], ["Si", 0.0, 0.6667, 0.1097], ["Si", 0.0, 0.1667, 0.1097], ["C", 0.1667, 0.6667, 0.1235], ["C", 0.3333, 0.0, 0.1235], ["C", 0.1667, 0.1667, 0.1235], ["C", 0.3333, 0.5, 0.1235], ["C", 0.5, 0.8333, 0.1235], ["C", 0.5, 0.3333, 0.1235], ["C", 0.6667, 0.6667, 0.1235], ["C", 0.8333, 0.0, 0.1235], ["C", 0.6667, 0.1667, 0.1235], ["C", 0.8333, 0.5, 0.1235], ["C", 0.0, 0.8333, 0.1235], ["C", 0.0, 0.3333, 0.1235], ["Si", 0.1667, 0.6667, 0.1646], ["Si", 0.3333, 0.0, 0.1646], ["Si", 0.1667, 0.1667, 0.1646], ["Si", 0.3333, 0.5, 0.1646], ["Si", 0.5, 0.8333, 0.1646], ["Si", 0.5, 0.3333, 0.1646], ["Si", 0.6667, 0.6667, 0.1646], ["Si", 0.8333, 0.0, 0.1646], ["Si", 0.6667, 0.1667, 0.1646], ["Si", 0.8333, 0.5, 0.1646], ["Si", 0.0, 0.8333, 0.1646], ["Si", 0.0, 0.3333, 0.1646], ["C", 1.0, 0.5, 0.1782], ["C", 0.1667, 0.8333, 0.1782], ["C", 0.0, 0.0, 0.1782], ["C", 0.1667, 0.3333, 0.1782], ["C", 0.3333, 0.6667, 0.1782], ["C", 0.3333, 0.1667, 0.1782], ["C", 0.5, 0.5, 0.1782], ["C", 0.6667, 0.8333, 0.1782], ["C", 0.5, 1.0, 0.1782], ["C", 0.6667, 0.3333, 0.1782], ["C", 0.8333, 0.6667, 0.1782], ["C", 0.8333, 0.1667, 0.1782], ["Si", 1.0, 0.5, 0.2195], ["Si", 0.1667, 0.8333, 0.2195], ["Si", 0.0, 0.0, 0.2195], ["Si", 0.1667, 0.3333, 0.2195], ["Si", 0.3333, 0.6667, 0.2195], ["Si", 0.3333, 0.1667, 0.2195], ["Si", 0.5, 0.5, 0.2195], ["Si", 0.6667, 0.8333, 0.2195], ["Si", 0.5, 1.0, 0.2195], ["Si", 0.6667, 0.3333, 0.2195], ["Si", 0.8333, 0.6667, 0.2195], ["Si", 0.8333, 0.1667, 0.2195], ["C", 0.1667, 0.6667, 0.2332], ["C", 0.3333, 0.0, 0.2332], ["C", 0.1667, 0.1667, 0.2332], ["C", 0.3333, 0.5, 0.2332], ["C", 0.5, 0.8333, 0.2332], ["C", 0.5, 0.3333, 0.2332], ["C", 0.6667, 0.6667, 0.2332], ["C", 0.8333, 0.0, 0.2332], ["C", 0.6667, 0.1667, 0.2332], ["C", 0.8333, 0.5, 0.2332], ["C", 0.0, 0.8333, 0.2332], ["C", 0.0, 0.3333, 0.2332], ["H", 0.1667, 0.6667, 0.2565], ["H", 0.3333, 0.0, 0.2565], ["H", 0.1667, 0.1667, 0.2565], ["H", 0.3333, 0.5, 0.2565], ["H", 0.5, 0.8333, 0.2565], ["H", 0.5, 0.3333, 0.2565], ["H", 0.6667, 0.6667, 0.2565], ["H", 0.8333, 0.0, 0.2565], ["H", 0.6667, 0.1667, 0.2565], ["H", 0.8333, 0.5, 0.2565], ["H", 0.0, 0.8333, 0.2565], ["H", 0.0, 0.3333, 0.2565], ["O", 0.8307, 0.1228, 0.6331], ["O", 0.3865, 0.0239, 0.6798], ["O", 0.0887, 0.5686, 0.7622], ["P", 0.005, 0.5133, 0.6659], ["O", 0.9857, 0.6412, 0.9191], ["O", 0.1532, 0.9755, 0.8206], ["P", 0.7436, 0.502, 0.6531], ["P", 0.4978, 0.1733, 0.9503], ["O", 0.8311, 0.435, 0.6668], ["P", 0.8329, 0.9845, 0.6462], ["O", 0.6724, 0.5441, 0.6751], ["O", 0.8611, 0.6643, 0.9648], ["Mg", 0.9473, 0.8815, 0.8445], ["Mg", 0.2429, 0.6785, 0.731], ["O", 0.3344, 0.6416, 0.9654], ["O", 0.9906, 0.0706, 0.8591], ["O", 0.082, 0.2176, 0.7633], ["Mg", 0.8534, 0.3432, 0.9394], ["O", 0.6982, 0.9891, 0.8169], ["P", 0.6132, 0.5585, 0.8496], ["O", 0.3178, 0.1937, 0.6328], ["O", 0.5841, 0.4942, 0.8152], ["O", 0.0549, 0.7331, 0.7322], ["Mg", 0.7352, 0.6738, 0.7627], ["O", 0.9188, 0.2255, 0.7268], ["P", 0.4073, 0.5007, 0.7439], ["O", 0.3513, 0.518, 0.9198], ["O", 0.6734, 0.8542, 0.9629], ["O", 0.5109, 0.0594, 0.6318], ["O", 0.1555, 0.3204, 0.8781], ["O", 0.5859, 0.3224, 0.7182], ["P", 0.3402, 0.5089, 0.9514], ["O", 0.0482, 0.6612, 0.6752], ["Mg", 0.067, 0.4476, 0.8019], ["O", 0.8468, 0.7817, 0.7268], ["O", 0.9743, 0.9977, 0.6317], ["O", 0.7876, 0.0767, 0.9047], ["O", 0.6629, 0.1621, 0.6775], ["O", 0.702, 0.8502, 0.6306], ["O", 0.6151, 0.1022, 0.7416], ["O", 0.8767, 0.4676, 0.7275], ["O", 0.868, 0.6045, 0.772], ["O", 0.3947, 0.5219, 0.7755], ["O", 0.9912, 0.5202, 0.9652], ["P", 0.9311, 0.1976, 0.7597], ["P", 0.0441, 0.2288, 0.8553], ["Mg", 0.5758, 0.0734, 0.8245], ["O", 0.5844, 0.4364, 0.8698], ["O", 0.3741, 0.8707, 0.7419], ["O", 0.281, 0.3178, 0.678], ["P", 0.2083, 0.6701, 0.8391], ["O", 0.9017, 0.2473, 0.8612], ["Mg", 0.5296, 0.2319, 0.8749], ["O", 0.5708, 0.3577, 0.7717], ["O", 0.3668, 0.1778, 0.9649], ["O", 0.1765, 0.3268, 0.6309], ["O", 0.8406, 0.1869, 0.964], ["O", 0.0243, 0.5006, 0.632], ["O", 0.2879, 0.6334, 0.815], ["O", 0.3527, 0.6827, 0.6355], ["Mg", 0.4715, 0.6489, 0.8087], ["P", 0.3075, 0.3247, 0.6465], ["O", 0.9897, 0.0096, 0.9628], ["O", 0.5631, 0.5994, 0.7333], ["P", 0.7698, 0.9398, 0.7954], ["O", 0.8371, 0.6376, 0.6329], ["O", 0.3718, 0.3349, 0.7387], ["O", 0.4955, 0.1815, 0.9187], ["O", 0.6439, 0.3096, 0.9641], ["Mg", 0.1209, 0.3255, 0.7086], ["O", 0.3467, 0.2572, 0.8026], ["P", 0.4179, 0.7347, 0.668], ["O", 0.6486, 0.3748, 0.6315], ["P", 0.4839, 0.2795, 0.7426], ["O", 0.2797, 0.8425, 0.8362], ["O", 0.8091, 0.0286, 0.7653], ["O", 0.0508, 0.5842, 0.8304], ["O", 0.0832, 0.9308, 0.6996], ["O", 0.389, 0.1161, 0.7491], ["O", 0.489, 0.5944, 0.8509], ["Mg", 0.13, 0.0929, 0.7902], ["O", 0.8219, 0.9565, 0.6775], ["O", 0.3538, 0.0775, 0.8589], ["O", 0.4981, 0.0372, 0.9637], ["O", 0.5045, 0.6673, 0.6766], ["O", 0.9099, 0.9497, 0.8051], ["P", 0.9961, 0.6657, 0.9501], ["O", 0.4721, 0.5023, 0.9655], ["P", 0.506, 0.3274, 0.805], ["P", 0.0165, 0.8639, 0.7285], ["O", 0.1796, 0.8584, 0.6326], ["O", 0.8977, 0.2877, 0.7801], ["O", 0.053, 0.4216, 0.681], ["O", 0.0706, 0.9567, 0.7549], ["O", 0.635, 0.121, 0.8666], ["P", 0.4707, 0.0144, 0.756], ["O", 0.5773, 0.2614, 0.8224], ["O", 0.2472, 0.6441, 0.8693], ["O", 0.2003, 0.3717, 0.9643], ["O", 0.6612, 0.7797, 0.7867], ["O", 0.471, 0.0075, 0.7884], ["P", 0.5223, 0.0467, 0.6663], ["O", 0.1342, 0.7963, 0.9644], ["O", 0.2887, 0.507, 0.7262], ["O", 0.4468, 0.4606, 0.6331], ["O", 0.0957, 0.8642, 0.8687], ["O", 0.2998, 0.7197, 0.6876], ["O", 0.5322, 0.9017, 0.6655], ["Mg", 0.1872, 0.8676, 0.6744], ["P", 0.7763, 0.1825, 0.8842], ["Mg", 0.3141, 0.5133, 0.8776], ["O", 0.787, 0.3114, 0.9013], ["Mg", 0.8298, 0.0123, 0.9408], ["O", 0.0882, 0.292, 0.8247], ["P", 0.9593, 0.5802, 0.7502], ["Mg", 0.7448, 0.2622, 0.7165], ["O", 0.7583, 0.6925, 0.8485], ["P", 0.2185, 0.9468, 0.8477], ["Mg", 0.6841, 0.7109, 0.6977]]}, "structure_after_r2scan": {"lattice_angstrom": [[9.228, 5.328, 0.0], [-9.228, 5.328, 0.0], [0.0, 0.0, 45.887]], "sites_fractional": [["Si", 0.0079, 0.5008, 0.5976], ["Si", 0.166, 0.835, 0.5994], ["Si", 0.9985, 0.9993, 0.5955], ["Si", 0.1675, 0.3317, 0.5956], ["Si", 0.339, 0.6707, 0.6], ["Si", 0.331, 0.166, 0.5961], ["Si", 0.4917, 0.4926, 0.597], ["Si", 0.6736, 0.8383, 0.5973], ["Si", 0.4995, 0.0051, 0.5982], ["Si", 0.6646, 0.3355, 0.5956], ["Si", 0.8337, 0.6598, 0.5982], ["Si", 0.8344, 0.1637, 0.5959], ["C", 0.1717, 0.6693, 0.5849], ["C", 0.3329, 0.0006, 0.5838], ["C", 0.1653, 0.1646, 0.5823], ["C", 0.3326, 0.5027, 0.5835], ["C", 0.5037, 0.8372, 0.5855], ["C", 0.4979, 0.3319, 0.5822], ["C", 0.6648, 0.6631, 0.5862], ["C", 0.834, 0.9998, 0.5813], ["C", 0.6683, 0.1689, 0.5842], ["C", 0.8374, 0.4983, 0.5837], ["C", 0.9962, 0.8299, 0.5844], ["C", 0.0008, 0.3319, 0.5837], ["Si", 0.1682, 0.6675, 0.5433], ["Si", 0.333, 1.0, 0.5427], ["Si", 0.1662, 0.1659, 0.5418], ["Si", 0.3331, 0.5011, 0.5425], ["Si", 0.5002, 0.834, 0.5432], ["Si", 0.4991, 0.3327, 0.5418], ["Si", 0.6662, 0.6659, 0.5432], ["Si", 0.8333, 0.9998, 0.5414], ["Si", 0.6668, 0.1669, 0.5425], ["Si", 0.8348, 0.5, 0.5424], ["Si", 0.999, 0.8321, 0.5429], ["Si", 0.0002, 0.3331, 0.5423], ["C", 0.1667, 0.5, 0.5287], ["C", 0.3333, 0.8333, 0.5287], ["C", 0.1667, 1.0, 0.5287], ["C", 0.3333, 0.3333, 0.5287], ["C", 0.5, 0.6667, 0.5287], ["C", 0.5, 0.1667, 0.5287], ["C", 0.6667, 0.5, 0.5287], ["C", 0.8333, 0.8333, 0.5287], ["C", 0.6667, 1.0, 0.5287], ["C", 0.8333, 0.3333, 0.5287], ["C", 0.0, 0.6667, 0.5287], ["C", 0.0, 0.1667, 0.5287], ["Si", 0.1667, 0.5, 0.4875], ["Si", 0.3333, 0.8333, 0.4875], ["Si", 0.1667, 1.0, 0.4875], ["Si", 0.3333, 0.3333, 0.4875], ["Si", 0.5, 0.6667, 0.4875], ["Si", 0.5, 0.1667, 0.4875], ["Si", 0.6667, 0.5, 0.4875], ["Si", 0.8333, 0.8333, 0.4875], ["Si", 0.6667, 1.0, 0.4875], ["Si", 0.8333, 0.3333, 0.4875], ["Si", 0.0, 0.6667, 0.4875], ["Si", 0.0, 0.1667, 0.4875], ["C", 0.1667, 0.6667, 0.4737], ["C", 0.3333, 0.0, 0.4737], ["C", 0.1667, 0.1667, 0.4737], ["C", 0.3333, 0.5, 0.4737], ["C", 0.5, 0.8333, 0.4737], ["C", 0.5, 0.3333, 0.4737], ["C", 0.6667, 0.6667, 0.4737], ["C", 0.8333, 0.0, 0.4737], ["C", 0.6667, 0.1667, 0.4737], ["C", 0.8333, 0.5, 0.4737], ["C", 0.0, 0.8333, 0.4737], ["C", 0.0, 0.3333, 0.4737], ["Si", 0.1667, 0.6667, 0.4326], ["Si", 0.3333, 0.0, 0.4326], ["Si", 0.1667, 0.1667, 0.4326], ["Si", 0.3333, 0.5, 0.4326], ["Si", 0.5, 0.8333, 0.4326], ["Si", 0.5, 0.3333, 0.4326], ["Si", 0.6667, 0.6667, 0.4326], ["Si", 0.8333, 0.0, 0.4326], ["Si", 0.6667, 0.1667, 0.4326], ["Si", 0.8333, 0.5, 0.4326], ["Si", 0.0, 0.8333, 0.4326], ["Si", 0.0, 0.3333, 0.4326], ["C", 1.0, 0.5, 0.419], ["C", 0.1667, 0.8333, 0.419], ["C", 0.0, 0.0, 0.419], ["C", 0.1667, 0.3333, 0.419], ["C", 0.3333, 0.6667, 0.419], ["C", 0.3333, 0.1667, 0.419], ["C", 0.5, 0.5, 0.419], ["C", 0.6667, 0.8333, 0.419], ["C", 0.5, 1.0, 0.419], ["C", 0.6667, 0.3333, 0.419], ["C", 0.8333, 0.6667, 0.419], ["C", 0.8333, 0.1667, 0.419], ["Si", 1.0, 0.5, 0.3777], ["Si", 0.1667, 0.8333, 0.3777], ["Si", 0.0, 0.0, 0.3777], ["Si", 0.1667, 0.3333, 0.3777], ["Si", 0.3333, 0.6667, 0.3777], ["Si", 0.3333, 0.1667, 0.3777], ["Si", 0.5, 0.5, 0.3777], ["Si", 0.6667, 0.8333, 0.3777], ["Si", 0.5, 1.0, 0.3777], ["Si", 0.6667, 0.3333, 0.3777], ["Si", 0.8333, 0.6667, 0.3777], ["Si", 0.8333, 0.1667, 0.3777], ["C", 0.1667, 0.6667, 0.364], ["C", 0.3333, 0.0, 0.364], ["C", 0.1667, 0.1667, 0.364], ["C", 0.3333, 0.5, 0.364], ["C", 0.5, 0.8333, 0.364], ["C", 0.5, 0.3333, 0.364], ["C", 0.6667, 0.6667, 0.364], ["C", 0.8333, 0.0, 0.364], ["C", 0.6667, 0.1667, 0.364], ["C", 0.8333, 0.5, 0.364], ["C", 0.0, 0.8333, 0.364], ["C", 0.0, 0.3333, 0.364], ["H", 0.1667, 0.6667, 0.3407], ["H", 0.3333, 0.0, 0.3407], ["H", 0.1667, 0.1667, 0.3407], ["H", 0.3333, 0.5, 0.3407], ["H", 0.5, 0.8333, 0.3407], ["H", 0.5, 0.3333, 0.3407], ["H", 0.6667, 0.6667, 0.3407], ["H", 0.8333, 0.0, 0.3407], ["H", 0.6667, 0.1667, 0.3407], ["H", 0.8333, 0.5, 0.3407], ["H", 0.0, 0.8333, 0.3407], ["H", 0.0, 0.3333, 0.3407], ["Si", 0.9987, 0.5001, 0.0021], ["Si", 0.16, 0.8287, 0.0003], ["Si", 0.996, 0.001, 0.9975], ["Si", 0.1699, 0.3369, 0.0006], ["Si", 0.3339, 0.6647, 0.001], ["Si", 0.3337, 0.1669, 0.0004], ["Si", 0.4976, 0.5017, 0.0012], ["Si", 0.6694, 0.8387, 0.9974], ["Si", 0.4995, 0.0023, 0.9999], ["Si", 0.663, 0.3297, 0.0009], ["Si", 0.8345, 0.6679, 0.0008], ["Si", 0.8344, 0.1674, 0.9987], ["C", 0.167, 0.6664, 0.0139], ["C", 0.3293, 0.9971, 0.0129], ["C", 0.1674, 0.1678, 0.0122], ["C", 0.3335, 0.5009, 0.0156], ["C", 0.4988, 0.8348, 0.0123], ["C", 0.4994, 0.3346, 0.0137], ["C", 0.6669, 0.6677, 0.0124], ["C", 0.8331, 0.0025, 0.0137], ["C", 0.6662, 0.1662, 0.0138], ["C", 0.8298, 0.4975, 0.0139], ["C", 0.9989, 0.8347, 0.0138], ["C", 0.0015, 0.3348, 0.0132], ["Si", 0.1671, 0.6667, 0.0551], ["Si", 0.3319, 0.9988, 0.0546], ["Si", 0.1665, 0.1666, 0.0542], ["Si", 0.3333, 0.5, 0.0557], ["Si", 0.5003, 0.8342, 0.0542], ["Si", 0.4999, 0.3338, 0.055], ["Si", 0.6672, 0.6675, 0.0543], ["Si", 0.8331, 0.0003, 0.0542], ["Si", 0.6668, 0.166, 0.0548], ["Si", 0.8319, 0.4989, 0.0552], ["Si", 0.9996, 0.8342, 0.0547], ["Si", 0.0003, 0.3331, 0.0547], ["C", 0.1667, 0.5, 0.0685], ["C", 0.3333, 0.8333, 0.0685], ["C", 0.1667, 1.0, 0.0685], ["C", 0.3333, 0.3333, 0.0685], ["C", 0.5, 0.6667, 0.0685], ["C", 0.5, 0.1667, 0.0685], ["C", 0.6667, 0.5, 0.0685], ["C", 0.8333, 0.8333, 0.0685], ["C", 0.6667, 1.0, 0.0685], ["C", 0.8333, 0.3333, 0.0685], ["C", 0.0, 0.6667, 0.0685], ["C", 0.0, 0.1667, 0.0685], ["Si", 0.1667, 0.5, 0.1097], ["Si", 0.3333, 0.8333, 0.1097], ["Si", 0.1667, 1.0, 0.1097], ["Si", 0.3333, 0.3333, 0.1097], ["Si", 0.5, 0.6667, 0.1097], ["Si", 0.5, 0.1667, 0.1097], ["Si", 0.6667, 0.5, 0.1097], ["Si", 0.8333, 0.8333, 0.1097], ["Si", 0.6667, 1.0, 0.1097], ["Si", 0.8333, 0.3333, 0.1097], ["Si", 0.0, 0.6667, 0.1097], ["Si", 0.0, 0.1667, 0.1097], ["C", 0.1667, 0.6667, 0.1235], ["C", 0.3333, 0.0, 0.1235], ["C", 0.1667, 0.1667, 0.1235], ["C", 0.3333, 0.5, 0.1235], ["C", 0.5, 0.8333, 0.1235], ["C", 0.5, 0.3333, 0.1235], ["C", 0.6667, 0.6667, 0.1235], ["C", 0.8333, 0.0, 0.1235], ["C", 0.6667, 0.1667, 0.1235], ["C", 0.8333, 0.5, 0.1235], ["C", 0.0, 0.8333, 0.1235], ["C", 0.0, 0.3333, 0.1235], ["Si", 0.1667, 0.6667, 0.1646], ["Si", 0.3333, 0.0, 0.1646], ["Si", 0.1667, 0.1667, 0.1646], ["Si", 0.3333, 0.5, 0.1646], ["Si", 0.5, 0.8333, 0.1646], ["Si", 0.5, 0.3333, 0.1646], ["Si", 0.6667, 0.6667, 0.1646], ["Si", 0.8333, 0.0, 0.1646], ["Si", 0.6667, 0.1667, 0.1646], ["Si", 0.8333, 0.5, 0.1646], ["Si", 0.0, 0.8333, 0.1646], ["Si", 0.0, 0.3333, 0.1646], ["C", 1.0, 0.5, 0.1782], ["C", 0.1667, 0.8333, 0.1782], ["C", 0.0, 0.0, 0.1782], ["C", 0.1667, 0.3333, 0.1782], ["C", 0.3333, 0.6667, 0.1782], ["C", 0.3333, 0.1667, 0.1782], ["C", 0.5, 0.5, 0.1782], ["C", 0.6667, 0.8333, 0.1782], ["C", 0.5, 1.0, 0.1782], ["C", 0.6667, 0.3333, 0.1782], ["C", 0.8333, 0.6667, 0.1782], ["C", 0.8333, 0.1667, 0.1782], ["Si", 1.0, 0.5, 0.2195], ["Si", 0.1667, 0.8333, 0.2195], ["Si", 0.0, 0.0, 0.2195], ["Si", 0.1667, 0.3333, 0.2195], ["Si", 0.3333, 0.6667, 0.2195], ["Si", 0.3333, 0.1667, 0.2195], ["Si", 0.5, 0.5, 0.2195], ["Si", 0.6667, 0.8333, 0.2195], ["Si", 0.5, 1.0, 0.2195], ["Si", 0.6667, 0.3333, 0.2195], ["Si", 0.8333, 0.6667, 0.2195], ["Si", 0.8333, 0.1667, 0.2195], ["C", 0.1667, 0.6667, 0.2332], ["C", 0.3333, 0.0, 0.2332], ["C", 0.1667, 0.1667, 0.2332], ["C", 0.3333, 0.5, 0.2332], ["C", 0.5, 0.8333, 0.2332], ["C", 0.5, 0.3333, 0.2332], ["C", 0.6667, 0.6667, 0.2332], ["C", 0.8333, 0.0, 0.2332], ["C", 0.6667, 0.1667, 0.2332], ["C", 0.8333, 0.5, 0.2332], ["C", 0.0, 0.8333, 0.2332], ["C", 0.0, 0.3333, 0.2332], ["H", 0.1667, 0.6667, 0.2565], ["H", 0.3333, 0.0, 0.2565], ["H", 0.1667, 0.1667, 0.2565], ["H", 0.3333, 0.5, 0.2565], ["H", 0.5, 0.8333, 0.2565], ["H", 0.5, 0.3333, 0.2565], ["H", 0.6667, 0.6667, 0.2565], ["H", 0.8333, 0.0, 0.2565], ["H", 0.6667, 0.1667, 0.2565], ["H", 0.8333, 0.5, 0.2565], ["H", 0.0, 0.8333, 0.2565], ["H", 0.0, 0.3333, 0.2565], ["O", 0.8398, 0.1405, 0.6316], ["O", 0.3616, 0.9903, 0.6797], ["O", 0.0567, 0.5151, 0.7629], ["P", 0.0048, 0.4935, 0.6668], ["O", 0.9775, 0.6277, 0.9194], ["O", 0.1276, 0.9308, 0.8213], ["P", 0.7375, 0.4799, 0.6531], ["P", 0.4972, 0.168, 0.9499], ["O", 0.8327, 0.4209, 0.6658], ["P", 0.8483, 0.0097, 0.6465], ["O", 0.6555, 0.5003, 0.6762], ["O", 0.8588, 0.6604, 0.9649], ["Mg", 0.9279, 0.8363, 0.847], ["Mg", 0.2117, 0.6303, 0.7307], ["O", 0.3318, 0.6368, 0.965], ["O", 0.9792, 0.0234, 0.8642], ["O", 0.0395, 0.1709, 0.7629], ["Mg", 0.8635, 0.3428, 0.9379], ["O", 0.6491, 0.9281, 0.8195], ["P", 0.5919, 0.5191, 0.8511], ["O", 0.3222, 0.1886, 0.6319], ["O", 0.5567, 0.4545, 0.8165], ["O", 0.0226, 0.689, 0.7356], ["Mg", 0.7003, 0.6164, 0.7668], ["O", 0.8637, 0.1724, 0.7298], ["P", 0.3616, 0.444, 0.7467], ["O", 0.3408, 0.5049, 0.9195], ["O", 0.6721, 0.8477, 0.9633], ["O", 0.5007, 0.0328, 0.6328], ["O", 0.1515, 0.2856, 0.8743], ["O", 0.5449, 0.2771, 0.7205], ["P", 0.336, 0.5031, 0.9511], ["O", 0.0561, 0.641, 0.6779], ["Mg", 0.0362, 0.3827, 0.8029], ["O", 0.8081, 0.7261, 0.7299], ["O", 0.9821, 0.0091, 0.6313], ["O", 0.7768, 0.046, 0.9047], ["O", 0.6386, 0.1468, 0.6786], ["O", 0.7137, 0.8691, 0.6326], ["O", 0.5743, 0.0507, 0.7426], ["O", 0.8449, 0.426, 0.7284], ["O", 0.837, 0.5512, 0.7749], ["O", 0.3469, 0.4686, 0.778], ["O", 0.989, 0.5157, 0.9655], ["P", 0.8841, 0.1436, 0.762], ["P", 0.0299, 0.1764, 0.8552], ["Mg", 0.5347, 0.023, 0.8275], ["O", 0.5519, 0.3928, 0.8711], ["O", 0.3346, 0.8195, 0.7446], ["O", 0.2991, 0.312, 0.6778], ["P", 0.1584, 0.5996, 0.8412], ["O", 0.892, 0.2017, 0.86], ["Mg", 0.5061, 0.1897, 0.8722], ["O", 0.5355, 0.3089, 0.7737], ["O", 0.3663, 0.1732, 0.9644], ["O", 0.1841, 0.3251, 0.6313], ["O", 0.8426, 0.1844, 0.9637], ["O", 0.0321, 0.4945, 0.6326], ["O", 0.2416, 0.5493, 0.8207], ["O", 0.3603, 0.6771, 0.6359], ["Mg", 0.4363, 0.5991, 0.8105], ["P", 0.3159, 0.3206, 0.6464], ["O", 0.9898, 0.0034, 0.9633], ["O", 0.5198, 0.5398, 0.7369], ["P", 0.7301, 0.8861, 0.7987], ["O", 0.8253, 0.6233, 0.6343], ["O", 0.3269, 0.2785, 0.7423], ["O", 0.4942, 0.1707, 0.9183], ["O", 0.642, 0.3052, 0.9636], ["Mg", 0.0634, 0.2723, 0.7129], ["O", 0.3198, 0.2134, 0.8067], ["P", 0.4216, 0.7146, 0.6692], ["O", 0.6476, 0.3563, 0.6309], ["P", 0.4435, 0.2289, 0.7451], ["O", 0.2235, 0.7647, 0.8316], ["O", 0.7698, 0.975, 0.7685], ["O", 0.0024, 0.5051, 0.8326], ["O", 0.0449, 0.8866, 0.7035], ["O", 0.3499, 0.0652, 0.7511], ["O", 0.4768, 0.5673, 0.8527], ["Mg", 0.0923, 0.0571, 0.7942], ["O", 0.8598, 0.0177, 0.678], ["O", 0.3514, 0.004, 0.8541], ["O", 0.4971, 0.0326, 0.9638], ["O", 0.5219, 0.6584, 0.6745], ["O", 0.8712, 0.9022, 0.8095], ["P", 0.9924, 0.66, 0.9502], ["O", 0.4689, 0.4986, 0.9652], ["P", 0.4791, 0.2851, 0.8074], ["P", 0.9785, 0.8153, 0.7323], ["O", 0.161, 0.8449, 0.6331], ["O", 0.8553, 0.232, 0.7836], ["O", 0.0384, 0.3903, 0.6816], ["O", 0.0263, 0.9067, 0.7588], ["O", 0.6287, 0.0976, 0.8679], ["P", 0.432, 0.9647, 0.758], ["O", 0.556, 0.2248, 0.8247], ["O", 0.2028, 0.5981, 0.8724], ["O", 0.1967, 0.3672, 0.9645], ["O", 0.6269, 0.7259, 0.7892], ["O", 0.437, 0.9642, 0.7904], ["P", 0.5034, 0.0223, 0.6676], ["O", 0.131, 0.7916, 0.9641], ["O", 0.2474, 0.4507, 0.7278], ["O", 0.4536, 0.4563, 0.6324], ["O", 0.0865, 0.8231, 0.8696], ["O", 0.2997, 0.6723, 0.6896], ["O", 0.5242, 0.8846, 0.6697], ["Mg", 0.1571, 0.8526, 0.675], ["P", 0.7723, 0.1545, 0.884], ["Mg", 0.2955, 0.4843, 0.877], ["O", 0.8017, 0.2919, 0.9003], ["Mg", 0.8297, 0.0014, 0.9409], ["O", 0.0594, 0.2106, 0.8226], ["P", 0.9287, 0.5325, 0.7523], ["Mg", 0.7041, 0.2209, 0.7196], ["O", 0.7425, 0.6439, 0.851], ["P", 0.1966, 0.8883, 0.8456], ["Mg", 0.6412, 0.6326, 0.7029]]}, "definitions": "The barrier for holes is the channel's valence edge less the insulator's, and that for electrons is the insulator's conduction edge less the channel's. By our own rule, the glass's valence edge passes over one filled level for every 20 anions, which in oxides usually puts it 0.2 to 0.7 eV under the highest, and with nitrogen can put it further. Its conduction edge passes over up to as many empty levels that are spread over fewer than ten atoms.", "run_times": ["r²SCAN and HSE06 on the channel's crystal (8 atoms): 8 s on 16 vCPUs (Intel Xeon).", "melt, quench and vibrations of the glass with PET-MAD, 6 runs (116 atoms): 1,755 to 2,218 s each on 4 vCPUs (AMD EPYC).", "r²SCAN relaxation of the glass in the DFT code, 6 runs (116 atoms): 198 to 965 s each on 16 vCPUs (AMD EPYC, Intel Xeon).", "levels of the glass in the DFT code, once with HSE06 and twice with dielectric-dependent PBE0, 6 runs (116 atoms): 274 to 875 s each on 16 vCPUs (AMD EPYC, Intel Xeon).", "melt and quench of the insulator on the channel with PET-MAD, 10 runs (287 atoms): 833 to 3,033 s each on 16 vCPUs (AMD EPYC, Intel Xeon).", "r²SCAN relaxation of the stack in the DFT code, 10 runs (383 atoms): 229 to 535 s each on 16 vCPUs (AMD EPYC, Intel Xeon)."]}